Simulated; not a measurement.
{"stack_from_the_bottom_up": "Ir(111) | Ti-terminated C49 TiSi2(010)", "subject": "The electrical resistance and the adhesion of a clean, sharp join of two conductors, as at the floor of a via in a chip's wiring.", "series": ["Sharp joins with Ir(111) (what changes is the other conductor, and with it the match of the lattices)", "Sharp joins with Ti-terminated C49 TiSi2(010) (what changes is the other conductor, and with it the match of the lattices)"], "method": {"structure": "Plane-wave PAW r²SCAN in our DFT code, at 0 K, with a smooth cutoff centred on 570 eV and no spin–orbit coupling. The slab has 120 atoms and 76 Å², with vacuum beyond it and a dipole correction. Its crystals share one plane lattice, at which each bulk was relaxed along the normal. Each lead's outer planes keep that bulk's spacing, and the upper ones move as one block. The rest was relaxed with 10 k-points in the plane and 0.2 eV of Gaussian smearing, with spin. The candidate forms were ranked without spin, and only the lowest few were tried with it.", "search": "The learned potentials PET-MAD-XS and PET-MAD proposed forms, in 360 relaxations and short anneals. Those varied each crystal's translation and twin, and the number of each lead's atoms at its face (by whole formula units), which come from or go to its bulk. 2 of 2 independent searches ended within 0.01 J/m² of PET-MAD's lowest. r²SCAN relaxed 2 forms, and the lowest that kept both leads' crystals whole is given. The faces, their terminations and orientation, and the repeat were chosen, and not searched. The interfaces were kept sharp, so mixing and reaction weren't tried.", "resistance": "Landauer transmission at zero bias between two semi-infinite perfect crystals, from plane-wave PAW DFT in our DFT code, in r²SCAN, PBEsol, LAK (the meta-GGA of Lebeda, Aschebrock and Kümmel) and PBEsol+SOC (with spin–orbit coupling), all on one structure. The junction's potential comes from a slab of 288 atoms, with about 15 Å or more of each crystal, k-points that span 38 Å or more, a Gaussian smearing of 0.1 eV and no search for lower electronic states. Each crystal's potential comes from a bulk run of its own. The plane waves fade out smoothly around 570 eV in r²SCAN, 330 eV in PBEsol, 570 eV in LAK and 330 eV in PBEsol+SOC. The conductance per area, G, is averaged over the electrons' energies at 300 K, with the atoms at rest, and is summed over 62 inequivalent k-points in r²SCAN, on a fixed mesh of 12×10. With G₁ and G₂ the perfect crystals' ballistic conductances, the specific resistance is 1/G − (1/G₁ + 1/G₂)/2, a formula that takes the arriving electrons' directions to be randomised. 1 fΩ m² is 10⁻¹⁵ Ω m².", "adhesion": "The work of adhesion parts two materials. A bare lead is left with a perfect, pure face, for which any atoms come from or go to its bulk. Each half keeps the stack's plane lattice, and was shaken and relaxed by r²SCAN, with no search for reconstructions. The energies are single points with 22 k-points and 0.15 eV of smearing, extrapolated to none, each with a search for lower electronic states, which tries other magnetic orders in r²SCAN only. PBEsol and RPBE use r²SCAN's structures, scaled evenly to their own mean volume of the two leads."}, "checks_and_errors": {"resistance": "This method missed its lab check. On sharp joins of 27 pairs of elemental metals, the main method differed from the resistances measured in cold, mostly sputtered multilayers by a factor of 1.8 on average, with 16 too high, and several off by over threefold. A magnet counted by a quarter of the sum of its two spins' resistances. Without the 4 pairs that mix most in those samples the mean factor was 1.6. Where two pairs' measurements differ by over 75%, it ordered them rightly 83% of the time. Through a layer of h-BN it was many orders of magnitude under the one measurement, whose transferred sheet may not have been in clean contact. We found no usable measurement for a conducting liner, a residue or a compound's join. As a second code, SIESTA with TBtrans repeated 88 of our smaller junctions in PBEsol, on the same structures and by the same formula. Of those, 53 had a liner or residue, and 81 were drawn at random. It gave no result on 2 more. It hadn't finished 2 more. Our DFT code's whole resistance differed from SIESTA's by a median 1.9%, and by at most 17%.", "adhesion": "Works of adhesion missed our lab check, on 12 similar pairs, nearly all with Cu. Clean cells at 0 K differed from the measurements, most of which were made hot, by 99% of their size on average (10 too high).", "our_tests_of_these_stacks": "In 12 stacks, longer leads with refined k-points moved the resistance by under 4%, but by 9% through graphene. In eight, denser k-points moved the work by under 1%. Relaxing 4 Å more of each lead moved the work by up to 3%, and the resistance by up to 4% in six joins and by 5, 9 and 21% through three crystalline films. In 12 joins drawn at random, a search of twice the effort from another seed found a form over 0.01 J/m² lower once, by 0.02 J/m². Another orientation can change both values far more. ", "limits": "A real join is often rough, mixed or contaminated. A small repeat has no widely spaced misfit dislocations, and fixes the crystals' orientation and strain."}, "layers_in_r²SCAN": {"lower Ir": {"crystal": "fcc", "surface_cells": 12, "principal_strains_in_the_plane_percent": [1.2, -2.1], "strain_along_the_normal_percent": 0.2}, "upper TiSi2": {"crystal": "C49", "axes_of_its_indices_A": [3.5, 13.5, 3.6], "surface_cells": 6, "principal_strains_in_the_plane_percent": [2.1, -1.2], "strain_along_the_normal_percent": -0.2, "least_angle_between_its_closest_rows_and_those_of_the_crystal_below_deg": 14}, "atoms_added_to_the_lower_and_the_upper_lead's_perfect_face": [0, 0]}, "resistance": {"by_method": {"r²SCAN": {"specific_resistance_fOhm_m2": 7.38, "conductance_per_fOhm_m2": 0.1006, "perfect_crystal's_ballistic_conductance_per_fOhm_m2": {"lower Ir": 1.92, "upper TiSi2": 0.217}, "percent_of_channels_reflected": {"lower Ir": 94.8, "upper TiSi2": 53.6}, "percent_that_must_reflect_for_want_of_a_channel_at_the_same_wavevector_of_this_cell": {"lower Ir": 89.0, "upper TiSi2": 0.0}, "change_in_the_resistance_on_every_other_k_point_percent": -2.2}, "PBEsol": {"specific_resistance_fOhm_m2": 6.96, "conductance_per_fOhm_m2": 0.1061, "perfect_crystal's_ballistic_conductance_per_fOhm_m2": {"lower Ir": 1.94, "upper TiSi2": 0.227}, "percent_of_channels_reflected": {"lower Ir": 94.5, "upper TiSi2": 53.2}, "percent_that_must_reflect_for_want_of_a_channel_at_the_same_wavevector_of_this_cell": {"lower Ir": 88.0, "upper TiSi2": 0.0}, "change_in_the_resistance_on_every_other_k_point_percent": -2.2}, "LAK": {"specific_resistance_fOhm_m2": 7.58, "conductance_per_fOhm_m2": 0.09811, "perfect_crystal's_ballistic_conductance_per_fOhm_m2": {"lower Ir": 1.88, "upper TiSi2": 0.213}, "percent_of_channels_reflected": {"lower Ir": 94.8, "upper TiSi2": 54.0}, "percent_that_must_reflect_for_want_of_a_channel_at_the_same_wavevector_of_this_cell": {"lower Ir": 89.0, "upper TiSi2": 0.0}, "change_in_the_resistance_on_every_other_k_point_percent": -4.4}, "PBEsol+SOC": {"specific_resistance_fOhm_m2": 6.99, "conductance_per_fOhm_m2": 0.1056, "perfect_crystal's_ballistic_conductance_per_fOhm_m2": {"lower Ir": 1.83, "upper TiSi2": 0.226}, "percent_of_channels_reflected": {"lower Ir": 94.2, "upper TiSi2": 53.4}, "percent_that_must_reflect_for_want_of_a_channel_at_the_same_wavevector_of_this_cell": {"lower Ir": 88.0, "upper TiSi2": 1.0}, "change_in_the_resistance_on_every_other_k_point_percent": -3.7}}, "range_across_methods_as_percent_of_their_mean": 8.6, "what_it_adds_to_a_via_of_10_by_10_nm_in_r²SCAN_ohm": 73.8, "specific_resistance_if_the_join_scattered_every_electron_at_random_from_r²SCAN's_leads_fOhm_m2": 2.57}, "adhesion": {"lower Ir | upper TiSi2": {"work_of_adhesion_J_m2": {"r²SCAN": 4.24, "PBEsol": 4.5, "RPBE": 3.6}, "work_functions_of_the_parted_faces_in_r²SCAN_eV": {"lower half": 5.57, "upper half": 3.33}}}, "other_low_forms": [{"r²SCAN_energy_over_the_given_form_J_m2": 0.011, "r²SCAN_specific_resistance_fOhm_m2": 7.54, "doubts": ["Some of these results are doubtful; see the notes after them."], "notes_on_the_results": {"doubts": ["In r²SCAN: a crystal's potential in the slab strays from its bulk's by over 0.15 eV somewhere, so the slab may be too short."]}}], "with_copper_for_comparison": {"Cu(111) | Ir(111)": {"specific_resistance_fOhm_m2": {"r²SCAN": 0.486, "PBEsol": 0.488, "LAK": 0.503, "PBEsol+SOC": 0.496}, "work_of_adhesion_J_m2": {"r²SCAN": 3.39, "PBEsol": 3.57, "RPBE": 2.62}}, "Cu(111) | Ti-terminated C49 TiSi2(010)": {"specific_resistance_fOhm_m2": {"r²SCAN": 9.33, "PBEsol": 9.14, "LAK": 9.45}, "work_of_adhesion_J_m2": {"r²SCAN": 2.54, "PBEsol": 2.82, "RPBE": 1.97}}}, "bonds_and_charges_in_r²SCAN": {"lower Ir | upper TiSi2": {"spacing_of_the_two_first_layers_A": 2.1, "their_ranges_of_heights_A": [0.57, 0.24], "pairs_of_the_two_materials": {"Ir-Si": {"shortest_A": 2.37, "within_3.02_A": {"per_nm2": 14.4, "mean_A": 2.6}}, "Ir-Ti": {"shortest_A": 2.46, "within_3.43_A": {"per_nm2": 28.9, "mean_A": 2.78}}}, "atoms_at_the_interface": {"lower Ir": {"Ir": {"atoms": 12, "mean_bader_charge_e": -0.41, "mean_hirshfeld_moment_muB": 0.0}}, "upper TiSi2": {"Ti": {"atoms": 6, "mean_bader_charge_e": 1.37, "mean_hirshfeld_moment_muB": -0.01}, "Si": {"atoms": 3, "mean_bader_charge_e": -0.08, "mean_hirshfeld_moment_muB": 0.0}}}}, "the leads' deeper relaxed planes": {"lower Ir": {"Ir": {"atoms": 24, "mean_bader_charge_e": 0.0, "mean_hirshfeld_moment_muB": 0.0}}, "upper TiSi2": {"Si": {"atoms": 18, "mean_bader_charge_e": -0.63, "mean_hirshfeld_moment_muB": 0.0}, "Ti": {"atoms": 6, "mean_bader_charge_e": 1.28, "mean_hirshfeld_moment_muB": 0.0}}}, "net_bader_charge_e_per_nm2": {"lower Ir": -6.4, "upper TiSi2": 6.4}}, "notes": ["In r²SCAN, PBEsol, LAK and PBEsol+SOC: a crystal's potential in the slab strays from its bulk's by over 0.15 eV somewhere, so the slab may be too short.", "r²SCAN found moments of up to 1.3 μB in the stack and 1.2 μB in the upper half, counting the slab's far faces.", "PBEsol found moments of up to 0.4 μB in the stack and 0.5 μB in the upper half, counting the slab's far faces.", "RPBE found moments of up to 0.9 μB in the stack and 0.9 μB in the upper half, counting the slab's far faces."], "structure": {"about": "The relaxed slab. Its first 24 atoms and its next 24 are perfect crystal, which the lower and the upper lead continue.", "cell_A": [[8.03, 0.0, 0.0], [2.899, 9.4819, 0.0], [0.0, 0.0, 34.0]], "atoms_A": [["Ir", 2.715, 3.197, 8.725], ["Ir", 9.462, 5.567, 8.725], ["Ir", 8.18, 7.938, 8.725], ["Ir", 3.998, 0.826, 8.725], ["Ir", 5.392, 3.197, 8.725], ["Ir", 4.109, 5.567, 8.725], ["Ir", 2.826, 7.938, 8.725], ["Ir", 6.675, 0.826, 8.725], ["Ir", 8.068, 3.197, 8.725], ["Ir", 6.786, 5.567, 8.725], ["Ir", 5.503, 7.938, 8.725], ["Ir", 1.321, 0.826, 8.725], ["Ir", 1.386, 3.996, 6.5], ["Ir", 8.134, 6.366, 6.5], ["Ir", 6.851, 8.737, 6.5], ["Ir", 2.669, 1.625, 6.5], ["Ir", 4.063, 3.996, 6.5], ["Ir", 2.78, 6.366, 6.5], ["Ir", 9.528, 8.737, 6.5], ["Ir", 5.346, 1.625, 6.5], ["Ir", 6.74, 3.996, 6.5], ["Ir", 5.457, 6.366, 6.5], ["Ir", 4.174, 8.737, 6.5], ["Ir", 8.022, 1.625, 6.5], ["Ti", 9.964, 7.117, 24.245], ["Ti", 5.355, 0.796, 24.245], ["Ti", 3.645, 3.956, 24.245], ["Ti", 5.094, 8.697, 24.245], ["Ti", 8.515, 2.376, 24.245], ["Ti", 6.805, 5.537, 24.245], ["Si", 9.24, 4.746, 24.85], ["Si", 7.529, 7.907, 24.85], ["Si", 2.92, 1.586, 24.85], ["Si", 4.369, 6.327, 24.85], ["Si", 7.79, 0.005, 24.85], ["Si", 6.08, 3.166, 24.85], ["Si", 8.385, 6.327, 26.419], ["Si", 3.775, 0.005, 26.419], ["Si", 2.065, 3.166, 26.419], ["Si", 3.514, 7.907, 26.419], ["Si", 6.935, 1.586, 26.419], ["Si", 5.225, 4.746, 26.419], ["Ti", 7.66, 3.956, 27.024], ["Ti", 5.949, 7.117, 27.024], ["Ti", 1.34, 0.796, 27.024], ["Ti", 2.79, 5.537, 27.024], ["Ti", 9.109, 8.697, 27.024], ["Ti", 4.5, 2.376, 27.024], ["Ir", 6.694, 0.774, 15.292], ["Ir", 5.449, 3.168, 15.469], ["Ir", 4.126, 5.582, 15.467], ["Ir", 2.801, 7.919, 15.313], ["Ir", 1.344, 0.802, 15.866], ["Ir", 8.093, 3.149, 15.459], ["Ir", 6.787, 5.52, 15.452], ["Ir", 5.495, 7.917, 15.461], ["Ir", 4.017, 0.834, 15.295], ["Ir", 2.772, 3.131, 15.304], ["Ir", 9.497, 5.485, 15.464], ["Ir", 8.154, 7.916, 15.449], ["Ir", 5.391, 1.595, 13.105], ["Ir", 4.118, 3.998, 13.142], ["Ir", 2.788, 6.34, 13.142], ["Ir", 9.532, 8.69, 13.084], ["Ir", 8.066, 1.613, 13.166], ["Ir", 6.778, 3.979, 13.18], ["Ir", 5.49, 6.343, 13.188], ["Ir", 4.202, 8.72, 13.181], ["Ir", 2.675, 1.583, 13.133], ["Ir", 1.426, 3.955, 13.141], ["Ir", 8.172, 6.337, 13.167], ["Ir", 6.866, 8.713, 13.14], ["Ir", 4.047, 2.403, 10.927], ["Ir", 2.77, 4.762, 10.931], ["Ir", 9.508, 7.127, 10.913], ["Ir", 5.32, 0.028, 10.911], ["Ir", 6.736, 2.406, 10.93], ["Ir", 5.454, 4.778, 10.933], ["Ir", 4.158, 7.138, 10.944], ["Ir", 8.009, 0.031, 10.944], ["Ir", 1.372, 2.396, 10.919], ["Ir", 8.119, 4.766, 10.932], ["Ir", 6.832, 7.133, 10.938], ["Ir", 2.646, 0.022, 10.925], ["Ti", 3.743, 7.898, 17.581], ["Ti", 7.012, 1.733, 17.548], ["Ti", 5.291, 4.749, 17.62], ["Ti", 6.596, 9.332, 17.539], ["Ti", 1.847, 3.18, 17.578], ["Ti", 8.31, 6.327, 17.603], ["Si", 2.786, 5.542, 17.61], ["Si", 9.296, 8.74, 17.379], ["Si", 4.336, 2.328, 17.439], ["Si", 5.988, 7.06, 18.168], ["Si", 1.339, 0.798, 18.234], ["Si", 7.622, 4.013, 18.137], ["Si", 9.985, 7.145, 19.372], ["Si", 5.356, 0.788, 19.307], ["Si", 3.619, 3.936, 19.382], ["Si", 5.114, 8.689, 19.732], ["Si", 8.494, 2.391, 19.725], ["Si", 6.808, 5.531, 19.798], ["Ti", 9.254, 4.771, 20.267], ["Ti", 7.556, 7.925, 20.265], ["Ti", 2.917, 1.591, 20.267], ["Ti", 4.356, 6.304, 20.273], ["Ti", 7.795, 0.003, 20.272], ["Ti", 6.048, 3.146, 20.264], ["Si", 8.397, 6.332, 22.228], ["Si", 3.787, 0.009, 22.223], ["Si", 2.07, 3.172, 22.226], ["Si", 3.509, 7.902, 22.227], ["Si", 6.922, 1.583, 22.223], ["Si", 5.213, 4.741, 22.227], ["Si", 2.79, 5.536, 22.244], ["Si", 9.112, 8.7, 22.242], ["Si", 4.497, 2.374, 22.242], ["Si", 5.95, 7.119, 22.266], ["Si", 1.339, 0.796, 22.264], ["Si", 7.659, 3.953, 22.265]]}, "run_times": ["r²SCAN relaxation of a bulk crystal, in our DFT code (1 atoms): 6 s on 8 vCPUs (AMD EPYC).", "r²SCAN relaxation of a bulk crystal, in our DFT code (6 atoms): 84 s on 16 vCPUs (Intel Xeon).", "r²SCAN relaxation of the bulk crystals on their common plane lattice, in our DFT code (6 atoms): 210 s on 16 vCPUs (Intel Xeon).", "search for the stack's forms with the learned potentials PET-MAD-XS and PET-MAD, 2 runs (120 atoms): 697 to 870 s each on 16 vCPUs (AMD EPYC, Intel Xeon).", "r²SCAN relaxation of the stack, in our DFT code, 2 runs (120 atoms): 801 to 1,190 s each on 16 vCPUs (AMD EPYC, Intel Xeon).", "r²SCAN single point, in our DFT code, 3 runs (120 atoms): 121 to 190 s each on one H100.", "r²SCAN relaxation of the stack, in our DFT code, 2 runs (120 atoms): 51 to 55 s each on one H100.", "r²SCAN single point, in our DFT code (120 atoms): 5,774 s on 32 vCPUs (Intel Xeon).", "r²SCAN relaxation of one of the parted halves, in our DFT code, 3 runs (60 atoms): 126 to 162 s each on 16 vCPUs (AMD EPYC 9R45, Intel Xeon).", "r²SCAN single point, in our DFT code, 3 runs (60 atoms): 1,039 to 2,062 s each on 16 vCPUs (AMD EPYC, AMD EPYC 9R45).", "PBEsol relaxation of a bulk crystal, in our DFT code (1 atoms): 5 s on 8 vCPUs (AMD EPYC).", "PBEsol relaxation of a bulk crystal, in our DFT code (6 atoms): 150 s on 16 vCPUs (Intel Xeon).", "PBEsol single point, in our DFT code, 2 runs (60 atoms): 377 to 691 s each on 16 vCPUs (AMD EPYC, Intel Xeon).", "RPBE relaxation of a bulk crystal, in our DFT code (1 atoms): 5 s on 8 vCPUs (AMD EPYC).", "RPBE relaxation of a bulk crystal, in our DFT code (6 atoms): 36 s on 16 vCPUs (Intel Xeon).", "RPBE single point, in our DFT code, 2 runs (60 atoms): 365 to 709 s each on 16 vCPUs (AMD EPYC, Intel Xeon).", "PBEsol single point, in our DFT code (120 atoms): 48 s on one H100.", "RPBE single point, in our DFT code (120 atoms): 38 s on one H100.", "r²SCAN transmission in our DFT code, 2 runs (288 atoms): 160 to 172 s each on one H100.", "PBEsol transmission in our DFT code (288 atoms): 115 s on one H100.", "LAK transmission in our DFT code (288 atoms): 178 s on one H100.", "PBEsol+SOC transmission in our DFT code (288 atoms): 598 s on one H100."]}